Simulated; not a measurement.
{"molecule": "Ga(OMe)", "what": "How methoxogallium ionises, takes up an electron and breaks into ions, in the gas", "formula": "CH3GaO", "ligands": {"OMe": "methoxo"}, "about": "Each species is calculated as one molecule in vacuum, in its lowest form found. Molecules are chosen to fill series, and some have never been made.", "series": ["The ions of M(OMe), in the gas", "The ions of GaX, in the gas", "The ions of GaHₙ(OMe), in the gas", "The ions of GaMeₙ(OMe), in the gas", "The ions of GaClₙ(OMe), in the gas", "The ions of Ga(OMe)ₙ, in the gas", "Ions by the loss of OMe from M(OMe), in the gas", "Ions by the loss of X from GaX, in the gas", "Ions by the loss of OMe from GaHₙ(OMe), in the gas", "Ions by the loss of OMe from GaMeₙ(OMe), in the gas", "Ions by the loss of OMe from GaClₙ(OMe), in the gas", "Ions by the loss of OMe from Ga(OMe)ₙ, in the gas"], "method": {"program": "PySCF 2.15.1, with density fitting. Our own code converges most of its orbitals, by direct minimisation, moves the atoms, and does some of its sums in a faster order.", "structures": "Relaxed in ωB97X-D3(BJ) and def2-TZVP (def2-SVP on C and H past 12 atoms), with core potentials beyond Kr, and with diffuse s and p functions for an anion. Differences of its forces gave the harmonic vibrations. Hirshfeld's charges and spins rest on spherical, spin-restricted Hartree–Fock atoms in their ground configurations, with fractional fillings.", "search": "A neutral's shapes, conformers and spins were searched with the learned potential OrbMol-v2, and then with DFT. Each ion was relaxed in its likely spins, first in def2-SVP, from the neutral's structure, from forms that the potential proposed and, with up to 8 atoms, from stretched and bent ones. It's the lowest form that any start reached, even if its bonds changed. Other isomers weren't searched for, and may lie lower.", "energies": "Differences of single points on those structures, with all electrons and scalar relativity (X2C), in x2c-TZVPPall with diffuse s, p and d functions (on H, x2c-TZVPall with a diffuse s). Each electronic state is the lowest found in ωB97X-D3(BJ), and the other methods start from it. Open shells are unrestricted, and so is a singlet where that was found to lower it. The main method is ωB97M-V, whose VV10 term is added after convergence, and B2GP-PLYP is a double hybrid. Each species has the spin that is lowest in ωB97M-V, unless all three other functionals put another lower. PBE0, and r²SCAN more so, tend to spread a hole or an extra electron too widely, which makes such ions too stable. An anion counts only if it holds its electron, in ωB97M-V and at its own structure, since the energy of one that doesn't depends on the basis.", "CCSD(T)": "On BHandHLYP's determinant of the same state, in x2c-QZVPPall with diffuse s to f functions (on H, x2c-TZVPPall with diffuse s and p). The empty orbitals are cut to the natural ones with fillings over about 10⁻⁴, and MP2 adds the rest. The valence is correlated, with the outer core of groups 1 to 12 and the filled d shell of groups 13 and 14. It isn't extrapolated to a complete basis.", "shared_terms": "Every method's value includes the same spin–orbit shift, from two-component X2C with Boettger's screening, in a split-valence basis, with 30% exact and 70% non-collinear Slater exchange, whose spin part is scaled where a transition metal's spin would otherwise change. In tests that scaling itself lowered a state by up to 0.14 eV (2% of an ionisation energy), and which states had it isn't recorded. The shift can also miss much of a degenerate level's lowering, which matters most in small radicals of heavy metals. Adiabatic values and thresholds are for 0 K, with the same unscaled zero-point energies. Vertical ones have none. An affinity is positive where the anion lies below the neutral.", "neutrals_whose_search_was_refined_in_PBE0-D3(BJ)_in_dft": ["Ga(OMe)", "OCH3"]}, "checks_against_measurements": ["On 58 measured vertical ionisation energies of main-group molecules (all closed-shell, and mostly halides, hydrides and organics), ωB97M-V is off by a mean of 0.14 eV (1.3%), which passes the limit of 3% that was set beforehand, as do its trends. It had no case like this one, so this counts as unchecked.", "On 34 measured adiabatic ionisation energies of main-group molecules (mostly small hydrides, halides and alkyls, and none of Ga, In, Sn or Zn), ωB97M-V is off by a mean of 0.16 eV (1.6%), which passes the limit of 3% that was set beforehand, as do its trends. It had no case like this one, so this counts as unchecked.", "On 16 measured thresholds of dissociative ionisation (of halomethanes, three hydrides and three carbonyls), ωB97M-V is off by a mean of 0.25 eV (2.1%), which passes the limit of 3% that was set beforehand, as do its trends. It had no case like this one, so this counts as unchecked.", "Vertical affinities and the other thresholds have no check of their own."], "check_of_the_search": "120 of these molecules, of up to 25 atoms, were drawn at random and calculated again from other starts, with twice the search. Of 63 main-group ones, 59 kept their ionisation energies and adiabatic affinity within 0.05 eV (about 0.5% of an ionisation energy), and in 1 a value changed by over 0.2 eV or only one search found the ion. Of 57 with a transition metal, 54 kept their ionisation energies and adiabatic affinity within 0.05 eV (about 0.5% of an ionisation energy), and in none a value changed by over 0.2 eV or only one search found the ion.", "check_in_a_second_code": "Psi4 1.11 repeated ωB97M-V's single points for 56 small molecules drawn at random, from its own first guess and with no search for the electronic state. Of 99 adiabatic ionisation energies and affinities, 88 agree within 0.02 eV (about 0.2% of an ionisation energy, or 1% of an affinity), and 9 differ by over 0.1 eV. In 8 of those Psi4's total energies are the higher, as they would be if it stopped in a higher state. The median difference is 0.3 meV. ", "doubts": ["One determinant may give only part of the spin–orbit lowering of the free Ga⁻, so thresholds that produce it may be too high."], "ionisation": {"vertical_ionisation_energy": {"eV": {"ωB97M-V": 9.39, "PBE0-D3(BJ)": 9.19, "r²SCAN-D4": 9.15, "B2GP-PLYP-D3(BJ)": 9.44, "CCSD(T)": 9.5}, "agreement": "They agree on its sign, and span 0.35 eV (4% of ωB97M-V's).", "of_which_eV": {"spin–orbit": 0.0}}, "adiabatic_ionisation_energy": {"eV": {"ωB97M-V": 8.91, "PBE0-D3(BJ)": 8.85, "r²SCAN-D4": 8.95, "B2GP-PLYP-D3(BJ)": 9.07, "CCSD(T)": 9.13}, "agreement": "They agree on its sign, and span 0.28 eV (3% of ωB97M-V's).", "of_which_eV": {"zero-point": -0.11, "spin–orbit": 0.0}}, "the_ion's_relaxation_from_the_neutral's_structure_in_ωB97M-V_eV": -0.37, "the_orbital_that_is_emptied_in_ωB97M-V": {"percent_on": {"O 2p": 45, "Ga 4s": 31, "Ga 4p": 10, "H 1s": 7, "C 2p": 4}, "rms_radius_Å": 1.9, "without_that_electron_it_is_a": "doublet"}}, "attachment": {"notes": ["At the neutral's structure, Ga(OMe)⁻ isn't bound in these calculations, so no vertical affinity is given.", "No form of Ga(OMe)⁻ was found that holds its electron and lies less than 1 eV above Ga(OMe), in ωB97X-D3(BJ) and without zero-point energy."]}, "breaking": {"a_threshold_is": "The least energy that an electron has to bring, for two parts at rest in their lowest forms. An ion can appear later than that, since no barrier or rate of breaking is calculated, and attachment happens only at the molecule's resonances, which aren't calculated either. A negative threshold means that the step gives out energy. To break a bond into neutrals or an ion pair, an electron usually has to excite the molecule first, which can take several eV more than the energy given. Only the breaks that are listed were calculated, and another, such as one within a ligand or the loss of H2 or HX, may need less.", "breaks": [{"parts": [{"species": "Ga", "name": "gallium atom", "spins": {"Ga": "doublet", "Ga⁺": "singlet", "Ga⁻": "triplet"}, "in_ωB97M-V_eV": {"adiabatic ionisation energy": 5.92, "adiabatic electron affinity": 0.18}}, {"species": "OCH3", "name": "methoxy radical", "spins": {"OCH3": "doublet", "OCH3⁺": "singlet", "OCH3⁻": "singlet"}, "in_ωB97M-V_eV": {"adiabatic ionisation energy, to OCH3⁺ (rearranged)": 7.17, "adiabatic electron affinity": 1.46}, "notes": ["OCH3⁺ has 1 stretched or broken C–H bond (1.89 Å) and 1 new O–H contact at a bonding distance (0.98 Å).", "In the search's def2-SVP, the lowest form with the neutral's bonds is a triplet 3.5 eV higher, which may not be a minimum."]}], "thresholds": [{"bond dissociation energy at 0 K": "Ga(OMe) → Ga + OCH3", "eV": {"ωB97M-V": 4.02, "PBE0-D3(BJ)": 3.9, "r²SCAN-D4": 3.95, "B2GP-PLYP-D3(BJ)": 4.15, "CCSD(T)": 4.15}, "agreement": "They agree on its sign, and span 0.25 eV (6% of ωB97M-V's).", "of_which_eV": {"zero-point": -0.11, "spin–orbit": -0.07}}, {"dissociative ionisation": "e⁻ + Ga(OMe) → Ga⁺ + OCH3 + 2 e⁻", "eV": {"ωB97M-V": 9.93, "PBE0-D3(BJ)": 9.93, "r²SCAN-D4": 10.11, "B2GP-PLYP-D3(BJ)": 10.1, "CCSD(T)": 10.12}, "agreement": "They agree on its sign, and span 0.19 eV (2% of ωB97M-V's).", "of_which_eV": {"zero-point": -0.11, "spin–orbit": 0.0}, "dissociation_energy_of_Ga(OMe)⁺_into_these_in_ωB97M-V_eV": 1.02}, {"dissociative ionisation": "e⁻ + Ga(OMe) → Ga + OCH3⁺ (rearranged) + 2 e⁻", "eV": {"ωB97M-V": 11.19, "PBE0-D3(BJ)": 11.26, "r²SCAN-D4": 11.39, "B2GP-PLYP-D3(BJ)": 11.32, "CCSD(T)": 11.29}, "agreement": "They agree on its sign, and span 0.20 eV (2% of ωB97M-V's).", "of_which_eV": {"zero-point": 0.0, "spin–orbit": -0.07}, "dissociation_energy_of_Ga(OMe)⁺_into_these_in_ωB97M-V_eV": 2.28}, {"dissociative attachment": "e⁻ + Ga(OMe) → Ga⁻ + OCH3", "eV": {"ωB97M-V": 3.84, "PBE0-D3(BJ)": 3.56, "r²SCAN-D4": 3.53, "B2GP-PLYP-D3(BJ)": 3.98, "CCSD(T)": 3.89}, "agreement": "They agree on its sign, and span 0.45 eV (12% of ωB97M-V's).", "of_which_eV": {"zero-point": -0.11, "spin–orbit": -0.02}}, {"dissociative attachment": "e⁻ + Ga(OMe) → Ga + OCH3⁻", "eV": {"ωB97M-V": 2.55, "PBE0-D3(BJ)": 2.52, "r²SCAN-D4": 2.56, "B2GP-PLYP-D3(BJ)": 2.65, "CCSD(T)": 2.6}, "agreement": "They agree on its sign, and span 0.13 eV (5% of ωB97M-V's).", "of_which_eV": {"zero-point": -0.14, "spin–orbit": -0.07}}, {"ion pair": "e⁻ + Ga(OMe) → Ga⁺ + OCH3⁻ + e⁻", "eV": {"ωB97M-V": 8.47, "PBE0-D3(BJ)": 8.56, "r²SCAN-D4": 8.73, "B2GP-PLYP-D3(BJ)": 8.6, "CCSD(T)": 8.58}, "agreement": "They agree on its sign, and span 0.26 eV (3% of ωB97M-V's).", "of_which_eV": {"zero-point": -0.14, "spin–orbit": 0.0}}]}], "notes": ["In ωB97M-V the lowest dissociative ionisation here is e⁻ + Ga(OMe) → Ga⁺ + OCH3 + 2 e⁻, at 9.93 eV. It's the lowest in the other methods too.", "In ωB97M-V the lowest dissociative attachment here is e⁻ + Ga(OMe) → Ga + OCH3⁻, at 2.55 eV. It's the lowest in the other methods too."]}, "structures": [{"species": "Ga(OMe)", "spin": "singlet", "in_ωB97X-D3(BJ)": {"parts": [{"part": "Ga", "count": 1, "Hirshfeld_charge_e": 0.29}, {"part": "OMe", "count": 1, "distances_Å": {"Ga–O": 1.792}, "Hirshfeld_charge_e": -0.29}], "zero_point_energy_eV": 1.107, "harmonic_wavenumbers_cm⁻¹": "31 74 524 1173 1184 1198 1489 1504 1511 3014 3074 3082", "atoms_Å": "Ga 0.000 0.000 0.000; C 1.253 -0.283 -2.797; O 0.599 -0.569 -1.591; H 1.511 0.779 -2.882; H 2.178 -0.865 -2.878; H 0.612 -0.546 -3.646"}}, {"species": "Ga(OMe)⁺", "spin": "doublet", "⟨S²⟩_in_ωB97M-V": 0.75, "starts_relaxed": {"by the learned potential": 14, "by DFT": 3}, "in_ωB97X-D3(BJ)": {"parts": [{"part": "Ga", "count": 1, "Hirshfeld_charge_e": 0.74, "Hirshfeld_spin": 0.01}, {"part": "OMe", "count": 1, "distances_Å": {"Ga–O": 2.264}, "Hirshfeld_charge_e": 0.26, "Hirshfeld_spin": 0.99}], "zero_point_energy_eV": 1.0, "harmonic_wavenumbers_cm⁻¹": "59 78 196 451 1006 1179 1307 1337 1496 2930 2933 3154", "atoms_Å": "Ga 0.000 0.000 0.000; C 1.389 -0.377 -3.146; O 0.794 -0.763 -1.978; H 1.583 0.693 -3.228; H 2.309 -0.983 -3.261; H 0.760 -0.756 -3.976"}}], "run_times": ["ωB97X-D3(BJ) relaxations of a neutral species, with its vibrations, and its single points in four functionals and with spin–orbit coupling, and its ions at that structure, its Hartree–Fock orbitals and its dipole in small fields, in PySCF, 3 runs (1 to 6 atoms): 36 to 122 s each on 4 vCPUs (AMD EPYC).", "CCSD(T) in a quadruple-zeta basis, in PySCF, 2 runs (6 atoms): 150 to 161 s each on 8 vCPUs (AMD EPYC).", "search over the ions' shapes, conformers and spins, with the learned potential OrbMol-v2, 2 runs (5 to 6 atoms): 16 to 34 s each on 4 vCPUs (AMD EPYC).", "ωB97X-D3(BJ) relaxations of a cation, with its vibrations, and its single points in four functionals and with spin–orbit coupling, in PySCF, 3 runs (1 to 6 atoms): 10 to 245 s each on 4 vCPUs (AMD EPYC).", "ωB97X-D3(BJ) relaxations of an anion, in PySCF (6 atoms): 95 s on 4 vCPUs (AMD EPYC).", "CCSD(T) in a quadruple-zeta basis, in PySCF, 6 runs (1 to 5 atoms): 9 to 30 s each on 4 vCPUs (AMD EPYC).", "ωB97X-D3(BJ) relaxations of an anion, with its vibrations, and its single points in four functionals and with spin–orbit coupling, in PySCF, 2 runs (1 to 5 atoms): 19 to 70 s each on 4 vCPUs (AMD EPYC)."]}